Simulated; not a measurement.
{"reaction": "[MoO₂F(OH)(H₂O)₂] + e⁻ ⇌ [MoOF(OH)₃(H₂O)]⁻", "what": "Reduction of Mo(VI) with 1 × fluoride, at a net charge of 0, to Mo(V), with no proton", "ligand": {"name": "fluoride", "as_a_neutral_molecule": "HF", "SMILES_without_its_movable_protons,_and_with_its_donors_numbered": "[F-:1]"}, "about": "An equilibrium in water at 25 °C and infinite dilution, of the sort that decides what wet etches, cleans and polishes dissolve and keep in solution. A complex here has one central atom, and is given in its lowest form found, with whatever number of bound waters that has. Ions and ligands are crossed to fill series, so many of these species would really precipitate, polymerise or react further, or form too slowly to be seen, and none of that is considered.", "series": ["Reduction of M(VI) with 1 × fluoride, at a net charge of 0, to M(V), with no proton", "Reduction of Mo(VI) with 1 × L, at a net charge of 0, to Mo(V), with no proton", "Reduction of Mo(VI) with n × fluoride, at a net charge of 0, to Mo(V), with no proton", "Reduction of Mo(VI) with 1 × fluoride, at a net charge of q, to Mo(V), with no proton"], "method": {"solvent": "There are two models of the water, both inside a continuum. The fuller one gives each solute 12 explicit outer waters, beyond any that are bound to its centre. The other has no outer waters. The continuum has no hydrogen bonds, and hydrates small or highly charged ions too weakly, so without outer waters a reaction that neutralises charge is often too favourable by many powers of ten.", "structures": "The learned potential OrbMol-v2, with a cheap continuum and corrections from DFT, searched the number of bound waters, the donors, the protons' places, the shape and the conformation. The lowest forms were then relaxed in B3LYP-D4 by PySCF, in C-PCM water with SMD's radii, with def2-SVP on H to F, def2-TZVP on heavier atoms (less the main groups' f functions), and diffuse functions on N, chalcogens and halogens. They were ranked by their free energy in ωB97M-V, the main method, less 8 kJ/mol for each bound water, which is our estimate of its gain from outer waters. The lowest was given outer waters, as were any close second and any likely form with one or two more bound waters, which may last only among outer ones. The lowest of those was then taken, by that method and the potential's vibrations, or by DFT's own where those were in doubt. It's used in every method. The model with no outer waters uses the form from which that cluster was begun, which needn't be its own lowest. Except under its clusters, a species is described below as it is with no outer waters.", "outer_waters": "The learned potential searched about 250 arrangements of the outer waters on that form, and B3LYP-D4 relaxed the whole of the likeliest cluster in which the solute keeps its protons and ligands. Its vibrations are from one-sided differences of DFT's forces, less the potential's estimate of their anharmonic error. A solute X has the chemical potential of X(H₂O)₁₂, less that of (H₂O)₁₂ at a twelfth of the liquid's concentration. One minimum so stands for the liquid's many arrangements. Bound waters may come off as it relaxes, which leaves more than 12 outer ones, and those further ones are subtracted at water's own chemical potential. The solute's conformation isn't searched again among the waters, so it may keep an inner hydrogen bond that they would really open. A free ligand, or an ion with only water's ligands, usually has the mean of two or three independent searches. Any CCSD(T) value with outer waters is ωB97M-V's, plus what CCSD(T) changes in the reaction without them, in which each proton is for this counted as H₃O⁺ less H₂O. There is none if a species has another form among the waters.", "free_energies": "All methods share the terms for nuclear motion: a rigid rotor with B3LYP-D4's unscaled harmonic vibrations, from differences of its forces, with Grimme's free-rotor entropy for modes under about 100 cm⁻¹. Small imaginary wavenumbers, which waters' nearly free turns often give, count as real. The terms include the spin's multiplicity and the symmetry number, which for a complex and its clusters is that of its donors on the nearest ideal polyhedron, halved if it's chiral and its ligand isn't. A linear complex has the whole molecule's, if that is larger. Other forms, conformers and orbital degeneracy aren't counted. Solutes are at 1 mol/L, and water is the pure liquid.", "stand_ins": "So it searched again, with a closed-shell element standing in for the centre, for the outer waters of [MoO₂F(OH)(H₂O)₂], and for the forms and outer waters of [MoOF(OH)₃(H₂O)]⁻. DFT relaxed both results with the real element, and the second was taken if it was clearly lower or a new form.", "energies": "Final energies are single points by PySCF, in the def2-TZVPD basis with density fitting, in SMD's continuum of water at 25 °C, with SMD18's radii for Br and I and at least 2 Å for each metal. Elements past Kr have def2's scalar-relativistic core potentials, and there is no other relativity, no spin–orbit coupling and no counterpoise correction. The second continuum is C-PCM, with 1.2 times the van der Waals radii (1.32 Å for H, and at least 2.4 Å for metals) and no surface tensions. The values in a vacuum are on the same structures. There most ions with two or more negative charges don't bind their last electrons, which only the basis holds in. Open shells are unrestricted. Several fillings of the centre's open shell were tried where its levels lie close.", "water": "With outer waters, a water molecule's chemical potential is the step from (H₂O)₁₂ to (H₂O)₁₃, by the means of about 16 searches of each. Without them, it's that of one molecule in the continuum, at 55.34 mol/L.", "protons": "With outer waters, the proton's chemical potential is calculated, as the step from (H₂O)₁₂ to H⁺(H₂O)₁₂. Without them it isn't calculated: its hydration free energy is −1112.5 kJ/mol, which Tissandier and colleagues derived from measurements (as given by Kelly, Cramer and Truhlar, J. Phys. Chem. B 111, 408).", "electrons": "The electron is at the standard hydrogen electrode, with H₂ gas at 1 bar calculated in the same method.", "properties": "Charges, spins and Wiberg's bond orders are of ωB97M-V's orbitals in SMD, in intrinsic atomic orbitals that are built on the free atoms' Hartree–Fock orbitals. The frontier levels are that calculation's too, where the lowest empty one is often a diffuse state, and the dipole is about the centre of mass.", "tests": "Of 464 species that were searched again with twice the starts, 13 came out over 14 kJ/mol lower with outer waters, which is 2.5 powers of ten in a constant, and 13 as much higher. The largest fall was 25 kJ/mol. Of 925 searches of outer waters on ions that had several, 1 ended over 25 kJ/mol above their middle one, or the lower of two. Such a stray is left out, but wouldn't be noticed in a complex with a ligand, which nearly always has only one. In 189 reactions with no outer waters, ωB97M-V/def2-QZVPPD was 2.9 kJ/mol from the main method on average (4.2% of their free energies' mean size). In 189 reactions with no outer waters, ωB97M-V by Psi4 was 0.9 kJ/mol from the main method on average (1.3% of their free energies' mean size).", "runs": "The runs below include those on rival forms, whose warnings needn't apply to the forms that are used."}, "results": [{"model": "with 12 outer waters", "equation": "[MoO₂F(OH)(H₂O)₂] + e⁻ ⇌ [MoOF(OH)₃(H₂O)]⁻", "known_error": "Against 76 potentials that were measured, or follow from measured constants, ωB97M-V's values with 12 outer waters were 0.20 V off on average (34% of their mean size), with a mean error of +0.12. The other methods' average misses were: PBE0-D3(BJ) 0.19, r²SCAN-D4 0.31, CCSD(T) 0.08 (on 12). Between like-charged cases that differ only in the ion or the ligand, the 104 changes were off by 35% of their measured mean size, and 96% of the 83 of 0.2 V or more had the right sign. Within one oxidation state, the 46 changes were off by 14% of their measured mean size, and 100% of the 35 of 0.2 V or more had the right sign. The check of ωB97M-V, whose marks were 0.3 V, 50% and 85%, was passed. For the 5 with this case's charges, the mean error was +0.05, with a standard deviation of 0.33. Too few have this ion or this ligand to give an error for those.", "scatter": "Independent searches of one solute's outer waters scatter by about 6 kJ/mol, which here is a standard deviation of about 0.08 in the value.", "standard potential against the hydrogen electrode, in V": {"ωB97M-V": 0.06, "PBE0-D3(BJ)": -0.07, "r²SCAN-D4": -0.39}, "agreement": "The 3 methods differ in sign, and span 0.45. They share the structures and the model of the water, whose errors aren't in that spread."}, {"model": "with no outer waters", "equation": "[MoO₂F(OH)(H₂O)₂] + e⁻ ⇌ [MoOF(OH)₃(H₂O)]⁻", "known_error": "Against 76 potentials that were measured, or follow from measured constants, ωB97M-V's values with no outer waters were 0.47 V off on average (83% of their mean size), with a mean error of +0.43. The other methods' average misses were: PBE0-D3(BJ) 0.36, r²SCAN-D4 0.27, LC-ωPBE-D3(BJ) 0.44, CCSD(T) 0.29 (on 12). Between like-charged cases that differ only in the ion or the ligand, the 104 changes were off by 29% of their measured mean size, and 99% of the 83 of 0.2 V or more had the right sign. Within one oxidation state, the 46 changes were off by 18% of their measured mean size, and 100% of the 35 of 0.2 V or more had the right sign. The check of ωB97M-V, whose marks were 0.3 V, 50% and 85%, was missed. For the 5 with this case's charges, the mean error was +0.32, with a standard deviation of 0.23. Too few have this ion or this ligand to give an error for those.", "standard potential against the hydrogen electrode, in V": {"ωB97M-V": 0.09, "PBE0-D3(BJ)": -0.18, "r²SCAN-D4": -0.48, "LC-ωPBE-D3(BJ)": 0.02}, "agreement": "The 4 methods differ in sign, and span 0.57. They share the structures and the model of the water, whose errors aren't in that spread.", "in_another_continuum": {"ωB97M-V in C-PCM": 0.07}}], "free_energy's_parts_kJ_per_mol, with H₂ as the reductant": {"ωB97M-V energy in a vacuum": 1317.6, "ωB97M-V SMD solvation": -186.2, "the protons' cited hydration": -1112.5, "B3LYP-D4 nuclear motion, with spin and symmetry": -28.1, "total with no outer waters": -9.2, "ωB97M-V change to the model with outer waters": 3.8, "total with 12 outer waters": -5.3}, "species": [{"species": "[MoO₂F(OH)(H₂O)₂]", "spin": "singlet", "coordination_number": 6, "shape": "distorted octahedral", "opposite_each_other": ["H₂O and O", "H₂O and O"], "bonds_to_the_centre": [{"donor": "F", "B3LYP-D4_lengths_Å": [1.928], "ωB97M-V_bond_orders": [0.55]}, {"donor": "O", "B3LYP-D4_lengths_Å": [1.698, 1.701], "ωB97M-V_bond_orders": [1.76, 1.73]}, {"donor": "OH", "B3LYP-D4_lengths_Å": [1.909], "ωB97M-V_bond_orders": [0.78]}, {"donor": "H₂O", "B3LYP-D4_lengths_Å": [2.352, 2.382], "ωB97M-V_bond_orders": [0.19, 0.17]}], "ωB97M-V_charges_e": {"Mo": 1.93, "F": -0.58, "O, on average": -0.6, "OH": -0.4, "H₂O, on average": 0.13}, "most_positive_proton": {"on": "O", "ωB97M-V_charge_e": 0.435, "B3LYP-D4_bond_length_Å": 0.972}, "ωB97M-V_levels_eV": {"highest filled": -11.153, "lowest empty": 0.109}, "ωB97M-V_dipole_D": 12.56, "ωB97M-V_SMD_solvation_energy_kJ_per_mol": -141.4, "B3LYP-D4_zero_point_energy_kJ_per_mol": 185.5, "symmetry_number": 1, "searched": {"relaxations by the learned potential": 264, "constitutions ranked by DFT": 12, "forms that DFT began to relax": 6}, "other_forms": [{"form": "[MoO₂F(OH)(H₂O)]", "spin": "singlet", "shape": "trigonal bipyramidal", "donors": {"F": 1, "O": 2, "OH": 1, "H₂O": 1}, "free_energy_above_it_with_no_outer_waters_kJ_per_mol": {"ωB97M-V": 7.9, "PBE0-D3(BJ)": 3.5, "r²SCAN-D4": 10.7, "LC-ωPBE-D3(BJ)": 5.1}}, {"form": "[MoO₂F(OH)]", "spin": "singlet", "shape": "tetrahedral", "donors": {"F": 1, "OH": 1, "O": 2}, "free_energy_above_it_with_no_outer_waters_kJ_per_mol": {"ωB97M-V": 7.9, "PBE0-D3(BJ)": 0.3, "r²SCAN-D4": 14.6, "LC-ωPBE-D3(BJ)": 1.9}}], "B3LYP-D4_harmonic_wavenumbers_cm⁻¹": "104 117 140 151 154 201 203 218 260 274 283 287 331 366 390 470 549 588 602 616 745 924 990 1569 1586 3745 3748 3757 3823 3826", "B3LYP-D4_atoms_Å": "Mo 0.000 0.000 0.000; F 1.709 0.405 0.796; O 0.570 -0.880 -1.340; O -1.769 -0.682 0.229; O -0.403 1.535 -0.605; O 0.416 -1.986 1.246; O -0.463 0.685 2.202; H -1.842 -1.624 0.458; H 0.381 -1.886 2.212; H 1.280 -2.390 1.058; H 0.282 0.688 2.825; H -1.188 0.218 2.649", "its_clusters_with_outer_waters": [{"hydrogen_bonds_given_to_the_outer_waters": 5, "hydrogen_bonds_taken_from_them": 4, "ωB97M-V_charge_on_them_e": 0.21, "B3LYP-D4_bonds_to_the_centre_Å": {"F": [1.939], "O": [1.704, 1.711], "OH": [1.893], "H₂O": [2.303, 2.347]}, "ωB97M-V_chemical_potential_less_that_with_no_outer_waters_kJ_per_mol": -0.4}], "the_first_cluster's_B3LYP-D4_atoms_Å": "Mo 0.000 0.000 0.000; F 1.495 1.147 0.458; O 0.905 -1.177 -0.852; O -1.545 -1.003 0.436; O -0.671 1.004 -1.202; O 0.819 -0.937 1.990; O -0.877 1.372 1.629; H -1.510 -1.919 0.851; H 0.147 -1.254 2.647; H 1.434 -1.711 1.850; H -0.258 1.984 2.123; H -1.461 0.955 2.309; O -1.574 -3.389 1.560; H -1.416 -3.055 2.471; H -2.522 -3.683 1.524; O 2.427 -3.055 1.610; H 1.814 -3.540 1.002; H 2.488 -3.605 2.406; O 2.394 0.800 3.483; H 2.388 0.447 4.385; H 1.853 0.166 2.955; O -4.188 -4.079 1.357; H -4.721 -3.306 1.673; H -4.470 -4.825 1.908; O -1.030 -1.847 3.763; H -0.783 -1.977 4.691; H -1.708 -1.128 3.748; O -2.713 0.240 3.326; H -3.370 0.126 2.605; H -3.136 0.801 3.992; O 0.801 2.947 2.982; H 1.427 2.238 3.280; H 0.407 3.301 3.794; O 0.536 -3.950 -0.152; H 0.615 -3.079 -0.588; H -0.245 -3.845 0.438; O -3.143 2.609 0.465; H -2.282 2.327 0.846; H -3.492 3.261 1.091; O -5.582 -1.846 2.139; H -5.069 -1.117 1.723; H -5.495 -1.699 3.093; O -4.008 0.000 0.804; H -3.880 0.968 0.664; H -3.117 -0.391 0.607; O -5.553 -1.033 -1.291; H -5.028 -0.653 -0.551; H -6.259 -1.533 -0.855"}, {"species": "[MoOF(OH)₃(H₂O)]⁻", "spin": "doublet", "spins_tried": ["doublet"], "ωB97M-V_⟨S²⟩": 0.755, "coordination_number": 6, "shape": "distorted octahedral", "opposite_each_other": ["F and OH", "H₂O and O", "OH and OH"], "bonds_to_the_centre": [{"donor": "F", "B3LYP-D4_lengths_Å": [1.983], "ωB97M-V_bond_orders": [0.5]}, {"donor": "O", "B3LYP-D4_lengths_Å": [1.698], "ωB97M-V_bond_orders": [1.78]}, {"donor": "OH", "B3LYP-D4_lengths_Å": [1.971, 1.983, 1.985], "ωB97M-V_bond_orders": [0.67, 0.64, 0.64]}, {"donor": "H₂O", "B3LYP-D4_lengths_Å": [2.629], "ωB97M-V_bond_orders": [0.1]}], "ωB97M-V_charges_e": {"Mo": 1.82, "F": -0.65, "OH, on average": -0.53, "O": -0.65, "H₂O": 0.06}, "ωB97M-V_spin_on_the_centre": 0.97, "most_positive_proton": {"on": "O", "ωB97M-V_charge_e": 0.416, "B3LYP-D4_bond_length_Å": 0.97}, "ωB97M-V_levels_eV": {"highest filled": -8.327, "lowest empty": 0.73}, "ωB97M-V_dipole_D": 9.54, "ωB97M-V_SMD_solvation_energy_kJ_per_mol": -327.6, "B3LYP-D4_zero_point_energy_kJ_per_mol": 177.5, "symmetry_number": 1, "searched": {"relaxations by the learned potential": 264, "constitutions ranked by DFT": 12, "forms that DFT began to relax": 15}, "other_forms": [{"form": "[MoOF(OH)₃]⁻", "spin": "doublet", "shape": "square pyramidal", "donors": {"F": 1, "OH": 3, "O": 1}, "free_energy_above_it_with_no_outer_waters_kJ_per_mol": {"ωB97M-V": -15.4, "PBE0-D3(BJ)": -21.0, "r²SCAN-D4": -15.8, "LC-ωPBE-D3(BJ)": -18.9}}], "B3LYP-D4_harmonic_wavenumbers_cm⁻¹": "17i 101 129 138 151 216 222 236 249 265 283 298 315 343 353 419 482 526 531 583 721 753 899 949 1573 3763 3772 3772 3781 3843", "B3LYP-D4_atoms_Å": "Mo 0.000 0.000 0.000; F 1.880 0.521 0.352; O -1.680 -0.975 0.333; O -0.388 1.037 -1.287; O -0.450 1.033 1.632; O 0.780 -1.604 -0.870; O 0.744 -1.552 1.987; H -1.806 -1.798 -0.164; H -1.344 0.857 1.966; H 0.169 -2.325 -1.087; H 0.034 -1.649 2.640; H 0.876 -2.446 1.634", "forms_compared_with_outer_waters": {"about": "Each is from its own search, and as DFT left it. Their free energies are by ωB97M-V and B3LYP-D4's vibrations, since the learned potential's were in doubt here.", "forms": [{"form": "[MoOF(OH)₃(H₂O)]⁻", "spin": "doublet", "shape": "octahedral", "donors": {"F": 1, "OH": 3, "O": 1, "H₂O": 1}, "free_energy_kJ_per_mol": 0}, {"form": "[MoOF(OH)₃]⁻", "spin": "doublet", "shape": "trigonal bipyramidal", "donors": {"F": 1, "OH": 3, "O": 1}, "free_energy_kJ_per_mol": 9}]}, "its_clusters_with_outer_waters": [{"hydrogen_bonds_given_to_the_outer_waters": 5, "hydrogen_bonds_taken_from_them": 5, "ωB97M-V_charge_on_them_e": -0.13, "B3LYP-D4_bonds_to_the_centre_Å": {"F": [2.002], "O": [1.696], "OH": [1.982, 1.998, 2.003], "H₂O": [2.38]}, "ωB97M-V_chemical_potential_less_that_with_no_outer_waters_kJ_per_mol": -3.7}], "the_first_cluster's_B3LYP-D4_atoms_Å": "Mo 0.000 0.000 0.000; F 1.954 0.429 0.067; O -1.742 -0.846 0.509; O -0.477 1.004 -1.280; O -0.161 1.217 1.557; O 0.515 -1.660 -0.986; O 0.742 -1.433 1.749; H -1.812 -1.780 0.222; H -1.047 1.342 1.958; H -0.153 -2.370 -0.957; H 0.569 -1.232 2.693; H 0.706 -2.408 1.658; O 0.252 -0.893 4.438; H -0.688 -0.948 4.155; H 0.492 0.067 4.374; O -4.530 2.375 1.311; H -5.422 2.195 1.645; H -4.358 1.668 0.636; O 3.831 -1.103 1.394; H 3.152 -0.509 1.010; H 3.505 -1.313 2.296; O -2.261 -0.990 3.170; H -2.073 -0.995 2.191; H -2.971 -1.634 3.309; O -1.489 -3.588 -0.133; H -0.726 -3.970 0.360; H -1.802 -4.283 -0.731; O -3.880 0.450 -0.498; H -4.569 -0.220 -0.613; H -3.098 -0.043 -0.127; O 2.743 -3.068 -0.349; H 1.980 -2.508 -0.655; H 3.223 -2.477 0.274; O -1.123 3.229 4.850; H -1.411 3.014 5.750; H -1.727 2.716 4.256; O -2.529 1.737 3.068; H -3.292 1.981 2.490; H -2.601 0.769 3.228; O 0.829 -4.174 1.222; H 1.101 -4.845 1.866; H 1.631 -3.958 0.677; O 3.006 -1.749 4.054; H 2.054 -1.588 4.212; H 3.125 -2.696 4.224; O 1.038 1.675 3.939; H 0.713 1.544 3.010; H 0.368 2.275 4.337"}], "run_times": ["a search by a learned potential (OrbMol-v2, with a cheap continuum), with single points by B3LYP-D4 in C-PCM water in PySCF, 2 runs (3 to 15 atoms): 18 to 92 s each on 8 vCPUs (AMD EPYC, Intel Xeon).", "relaxation of the likeliest forms by B3LYP-D4 in C-PCM water, in PySCF, 3 runs (12 atoms): 262 to 426 s each on 8 vCPUs (AMD EPYC, Intel Xeon).", "a search by a learned potential (OrbMol-v2, with a cheap continuum), with single points and forces by B3LYP-D4 in C-PCM water in PySCF, 2 runs (12 to 15 atoms): 126 to 143 s each on 8 vCPUs (AMD EPYC).", "relaxation of the likeliest forms by B3LYP-D4 in C-PCM water, in PySCF (3 atoms): 17 s on 4 vCPUs (AMD EPYC).", "vibrations by B3LYP-D4 in C-PCM water, in PySCF, 6 runs (2 to 12 atoms): 5 to 414 s each on 4 vCPUs (AMD EPYC, Intel Xeon).", "def2-TZVPD single points in PySCF, in four functionals in SMD water, and in ωB97M-V also in C-PCM and a vacuum, 11 runs (2 to 12 atoms): 5 to 392 s each on 4 vCPUs (AMD EPYC, Intel Xeon).", "a search for forms with more bound waters by a learned potential (OrbMol-v2, with a cheap continuum), with single points by B3LYP-D4 in C-PCM water in PySCF (15 atoms): 33 s on 8 vCPUs (Intel Xeon).", "a search of outer waters by a learned potential (OrbMol-v2, with a cheap continuum), 3 runs (45 to 48 atoms): 796 to 1,107 s each on 32 vCPUs (AMD EPYC).", "relaxation with outer waters by B3LYP-D4 in C-PCM water, in PySCF, 6 runs (45 to 48 atoms): 635 to 1,951 s each on 16 vCPUs (AMD EPYC, Intel Xeon).", "a search of outer waters by a learned potential (OrbMol-v2, with a cheap continuum), with a closed-shell stand-in for the centre, 3 runs (45 to 48 atoms): 1,070 to 1,336 s each on 32 vCPUs (AMD EPYC).", "vibrations with outer waters by B3LYP-D4 in C-PCM water, in PySCF, 6 runs (45 to 48 atoms): 1,291 to 3,273 s each on 32 vCPUs (AMD EPYC, Intel Xeon).", "def2-TZVPD single points in PySCF, in three functionals in SMD water, 3 runs (45 to 48 atoms): 976 to 1,280 s each on 16 vCPUs (AMD EPYC).", "a search by a learned potential (OrbMol-v2, with a cheap continuum and a closed-shell stand-in for the centre), with single points and forces by B3LYP-D4 in C-PCM water in PySCF (12 atoms): 160 s on 8 vCPUs (AMD EPYC).", "vibrations by B3LYP-D4 in C-PCM water, in PySCF (12 atoms): 117 s on 16 vCPUs (AMD EPYC).", "relaxation by B3LYP-D4 in C-PCM water, in PySCF (2 atoms): 17 s on 4 vCPUs (AMD EPYC)."]}